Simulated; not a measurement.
{"material": "amorphous SiO₂/largely crystalline HfO₂ with an oxide layer of 75% Sn and 25% Ce", "family": "dipole layers between amorphous silica and largely crystalline hafnia", "design": {"dopant": "Sn", "codopant": "Ce", "share": 25}, "added_cations_1e14_per_cm2": {"Ce": 1.81, "Sn": 5.44}, "method": "Learned potentials made this structure. NEP89 quenched the two films, and PET-MAD relaxed them, and then, with every mass set to 25 u, melted the middle of the stack at 5000 K, held it at 3200 K for 4.5 ps, cooled it to 1400 K in 9 ps and then to 100 K, and relaxed it. r²SCAN at 500 eV (PAW, Γ point, dipole correction) then relaxed it for up to 12 steps, towards 0.12 eV/Å. Atoms tagged 0 stayed where the potentials put them, and those tagged 2 moved as one body. The undoped stacks' and crystalline oxides' values were calculated beforehand in the DFT code, with the same PAW files. A threshold shift is the vacuum step of a blank, which is the same stack with a layer of HfO₂, less this stack's.", "check_against_measurements": "This method missed its check: for six elements, differences between mean shifts were 0.32 V off, where 0.25 was allowed and predicting no change gives 0.44. That supports a large change's direction, and not its size. The other quantities are unchecked. No measured shift was compared for Ce. No measured shift was compared for Sn.", "limits": "There is no silicon channel, gate metal or fixed charge, and the layer was put at the interface by hand. The potentials have no explicit long-range electrostatics. PET-MAD's energies favour large dipoles more than r²SCAN's do, so it probably exaggerates differences between layers. The slab's free faces can set its gap. The melt's height is fixed by an assumed volume for each oxide, which the added thickness mostly repeats.", "note": "This is one small glass. Its step scatters from glass to glass by 0.6 to 1.2 V, depending on the layer, so only the mean of many is a prediction. A state's shares are as the DFT code divides it among the atoms, and another division would give other shares.", "zero_of_the_shifts": "The blank only adds HfO₂ to HfO₂, which should shift nothing, yet its vacuum step lies 0.26 ± 0.05 V from that of the stack with no layer, for an unknown cause. So the zero of these shifts is unsure by about that much, and those from the blank were mostly more negative than the measured ones. This layer's mean shift is negative from the blank and positive from the stack with no layer, so the calculation doesn't show which way it moves a threshold.", "threshold_shift_of_all_cells_V": {"mean": -0.17, "standard_error": 0.061, "cells": 120, "mean_from_the_stack_with_no_layer": 0.108}, "r2SCAN": {"vacuum_step_hafnia_less_silica_eV": -2.613, "slab_gap_eV": 0.917, "highest_filled_state_shares": {"Si": 0.03, "O": 0.49, "Hf": 0.0, "Sn": 0.43, "Ce": 0.05}, "lowest_empty_state_shares": {"Si": 0.0, "O": 0.05, "Hf": 0.0, "Sn": 0.0, "Ce": 0.94}, "threshold_shift_V": 0.211, "largest_force_left_eV_per_angstrom": 0.1, "dopants": {"Ce": {"effective_coordination_number": 4.35, "oxygen_bond_angstrom": 2.214, "share_of_its_oxygens_on_Si": 0.6, "share_of_its_oxygens_on_Hf": 0.5}, "Sn": {"effective_coordination_number": 4.65, "oxygen_bond_angstrom": 2.051, "share_of_its_oxygens_on_Si": 0.56, "share_of_its_oxygens_on_Hf": 0.52}}, "Si_O_Si_bridges": 37, "oxygens_on_one_Si": 22, "O_O_bonds": 1}, "structure_from_the_learned_potentials": {"cell_angstrom": [10.5, 10.5, 29.0], "elements": "Si O O O O O Si Si Si O O Si O O O O Si O Si O O Si Si O O O Si O O Si O O Si Si O Si O Si O O Si Si Si O O O O O Si O O O O O O O O O Si O O O Si O Si O Si O O O Si O Hf Hf Hf O O O O O O O O O O O O Hf Hf Hf O O Hf Hf Hf O Hf Hf O Hf Hf O O O O O Hf O O O Hf Hf O Hf O O O Hf O Hf O O O O O O O O Hf O O O O O O Hf Hf Hf O Hf O O O O Sn Ce O Sn Sn O O O O O O Sn Ce O O O O O O Sn Sn O O O", "tags": "111000101110100101011000000101000111100011001001010100101011011010010101222211222112211111121122212121211122111121112212211112222212212122211122111111111111111111111111", "positions_angstrom": [[0.966, 10.29, 11.081], [10.396, 0.323, 9.98], [4.867, 9.928, 9.915], [1.648, 9.165, 5.429], [3.771, 7.743, 5.051], [7.476, 1.032, 5.692], [7.857, 2.488, 16.519], [8.667, 5.42, 8.105], [6.0, 5.956, 14.258], [0.057, 2.62, 14.003], [6.518, 3.942, 10.645], [5.131, 8.196, 5.838], [9.197, 0.44, 13.448], [7.151, 5.95, 7.985], [3.136, 3.356, 6.994], [5.703, 7.532, 14.458], [9.757, 3.975, 6.083], [0.08, 6.603, 13.159], [4.71, 3.02, 6.966], [4.426, 2.754, 11.076], [1.728, 4.343, 9.193], [0.182, 9.459, 6.045], [2.316, 7.725, 5.748], [6.136, 0.165, 7.714], [9.752, 8.157, 5.708], [8.655, 4.036, 7.272], [6.038, 0.501, 6.155], [2.334, 10.021, 10.272], [9.465, 2.635, 5.278], [1.305, 4.947, 10.682], [4.958, 1.707, 6.028], [1.26, 6.576, 5.328], [10.224, 6.617, 5.893], [3.641, 9.102, 10.524], [8.928, 7.513, 11.291], [5.692, 2.646, 10.031], [6.598, 1.455, 16.769], [5.891, 5.716, 6.996], [1.317, 1.88, 8.296], [0.708, 3.971, 6.8], [6.285, 10.353, 9.294], [0.034, 7.401, 11.745], [0.189, 0.71, 8.455], [9.818, 6.382, 7.464], [6.696, 6.643, 10.794], [0.458, 9.828, 7.621], [9.933, 0.17, 5.329], [6.599, 1.285, 10.036], [9.016, 1.282, 6.046], [0.06, 4.175, 11.41], [6.062, 6.858, 5.822], [1.078, 0.906, 12.224], [9.345, 1.273, 7.666], [4.539, 5.926, 7.888], [3.544, 7.699, 9.699], [2.402, 7.455, 7.358], [6.811, 8.981, 12.2], [9.585, 5.311, 5.155], [0.169, 1.061, 13.562], [2.664, 5.016, 11.566], [4.741, 8.423, 7.409], [6.114, 0.237, 14.134], [2.072, 9.757, 15.311], [5.104, 2.772, 8.511], [7.445, 8.168, 11.005], [5.697, 9.625, 5.332], [1.774, 3.389, 7.865], [0.802, 6.534, 10.608], [5.662, 4.224, 6.397], [8.934, 5.191, 9.656], [3.788, 7.325, 8.164], [7.352, 9.15, 9.681], [4.42, 4.509, 23.509], [7.92, 9.762, 23.527], [6.17, 1.845, 22.412], [7.92, 0.73, 22.135], [9.842, 2.067, 20.284], [7.897, 1.377, 18.948], [6.171, 8.467, 23.896], [4.421, 3.256, 21.924], [7.924, 8.511, 21.942], [7.878, 6.671, 18.186], [6.029, 2.106, 20.322], [6.168, 5.656, 23.942], [6.166, 0.41, 23.948], [6.197, 7.228, 20.4], [9.688, 7.206, 20.31], [2.775, 0.796, 18.292], [4.629, 8.416, 19.797], [7.907, 8.101, 19.726], [2.673, 7.588, 20.047], [4.42, 0.729, 22.127], [9.87, 0.831, 18.662], [2.732, 6.101, 18.262], [4.419, 9.763, 23.524], [0.919, 0.73, 22.128], [0.92, 4.51, 23.514], [7.874, 3.25, 19.744], [4.422, 8.509, 21.94], [5.892, 0.78, 18.642], [7.918, 4.509, 23.512], [6.454, 9.399, 19.149], [2.67, 0.413, 23.945], [4.366, 2.163, 18.392], [4.235, 4.606, 17.742], [2.633, 2.183, 20.258], [2.671, 7.099, 22.421], [9.666, 3.217, 23.888], [9.55, 4.459, 19.489], [2.033, 10.023, 16.903], [4.355, 3.517, 19.796], [1.029, 3.463, 19.751], [9.673, 8.469, 23.898], [0.76, 8.49, 19.784], [4.836, 2.803, 14.762], [1.53, 8.325, 14.851], [7.92, 5.984, 22.129], [9.669, 1.848, 22.416], [2.734, 2.602, 16.289], [9.671, 7.1, 22.422], [2.672, 5.658, 23.942], [0.839, 7.216, 18.196], [9.361, 9.385, 19.011], [7.27, 5.491, 13.382], [2.751, 6.21, 16.267], [2.671, 3.218, 23.88], [0.915, 3.257, 21.93], [9.671, 0.412, 23.949], [2.67, 1.846, 22.41], [7.919, 3.257, 21.927], [5.848, 5.363, 15.82], [9.67, 5.658, 23.942], [0.921, 5.982, 22.128], [1.066, 0.451, 14.794], [0.92, 8.508, 21.94], [9.882, 5.835, 17.98], [0.92, 9.764, 23.523], [6.17, 7.1, 22.42], [6.169, 3.215, 23.881], [3.792, 4.29, 15.599], [6.214, 4.547, 19.573], [1.114, 4.648, 18.006], [4.421, 5.982, 22.124], [2.67, 8.47, 23.894], [5.222, 9.093, 13.394], [0.721, 3.058, 15.925], [7.896, 2.842, 14.978], [1.163, 6.391, 14.875], [6.117, 5.593, 17.817], [10.161, 5.608, 16.033], [3.78, 8.84, 12.105], [5.392, 6.55, 11.418], [2.717, 4.767, 19.923], [4.029, 10.272, 19.544], [1.003, 2.072, 18.215], [7.593, 1.7, 13.254], [8.486, 4.828, 11.63], [3.602, 10.043, 14.659], [9.326, 1.783, 16.881], [4.545, 0.063, 17.171], [4.647, 7.062, 18.28], [7.68, 3.785, 17.571], [1.182, 10.349, 19.378], [4.88, 1.031, 15.508], [4.578, 4.654, 11.7], [0.536, 8.916, 11.802], [1.958, 4.526, 14.651], [4.632, 5.174, 13.679]]}, "structure_after_r2SCAN": {"cell_angstrom": [10.5, 10.5, 29.0], "elements": "Si O O O O O Si Si Si O O Si O O O O Si O Si O O Si Si O O O Si O O Si O O Si Si O Si O Si O O Si Si Si O O O O O Si O O O O O O O O O Si O O O Si O Si O Si O O O Si O Hf Hf Hf O O O O O O O O O O O O Hf Hf Hf O O Hf Hf Hf O Hf Hf O Hf Hf O O O O O Hf O O O Hf Hf O Hf O O O Hf O Hf O O O O O O O O Hf O O O O O O Hf Hf Hf O Hf O O O O Sn Ce O Sn Sn O O O O O O Sn Ce O O O O O O Sn Sn O O O", "tags": "111000101110100101011000000101000111100011001001010100101011011010010101222211222112211111121122212121211122111121112212211112222212212122211122111111111111111111111111", "positions_angstrom": [[1.067, 10.272, 11.022], [10.437, 0.311, 9.986], [4.976, 9.877, 9.94], [1.648, 9.165, 5.429], [3.771, 7.743, 5.051], [7.476, 1.032, 5.692], [8.07, 2.409, 16.317], [8.667, 5.42, 8.105], [6.143, 6.043, 14.166], [0.206, 2.555, 13.92], [6.573, 3.952, 10.595], [5.131, 8.196, 5.838], [9.278, 0.405, 13.334], [7.151, 5.95, 7.985], [3.136, 3.356, 6.994], [5.771, 7.589, 14.42], [9.757, 3.975, 6.083], [0.226, 6.582, 13.106], [4.71, 3.02, 6.966], [4.506, 2.746, 11.088], [1.786, 4.338, 9.182], [0.182, 9.459, 6.045], [2.316, 7.725, 5.748], [6.136, 0.165, 7.714], [9.752, 8.157, 5.708], [8.655, 4.036, 7.272], [6.038, 0.501, 6.155], [2.429, 10.035, 10.202], [9.465, 2.635, 5.278], [1.413, 4.951, 10.66], [4.958, 1.707, 6.028], [1.26, 6.576, 5.328], [10.224, 6.617, 5.893], [3.709, 9.086, 10.501], [9.042, 7.526, 11.262], [5.737, 2.636, 10.007], [6.816, 1.377, 16.572], [5.891, 5.716, 6.996], [1.317, 1.88, 8.296], [0.708, 3.971, 6.8], [6.358, 10.343, 9.277], [0.14, 7.395, 11.696], [0.189, 0.71, 8.455], [9.818, 6.382, 7.464], [6.826, 6.647, 10.739], [0.458, 9.828, 7.621], [9.933, 0.17, 5.329], [6.661, 1.285, 10.008], [9.016, 1.282, 6.046], [0.186, 4.173, 11.415], [6.062, 6.858, 5.822], [1.212, 0.874, 12.177], [9.345, 1.273, 7.666], [4.539, 5.926, 7.888], [3.559, 7.683, 9.701], [2.402, 7.455, 7.358], [6.915, 8.977, 12.146], [9.585, 5.311, 5.155], [0.254, 0.99, 13.477], [2.795, 5.056, 11.507], [4.741, 8.423, 7.409], [6.193, 0.274, 14.009], [2.208, 9.702, 15.182], [5.104, 2.772, 8.511], [7.561, 8.17, 10.948], [5.697, 9.625, 5.332], [1.774, 3.389, 7.865], [0.878, 6.514, 10.556], [5.662, 4.224, 6.397], [8.997, 5.191, 9.643], [3.788, 7.325, 8.164], [7.465, 9.165, 9.63], [4.722, 4.355, 23.307], [8.222, 9.608, 23.325], [6.471, 1.691, 22.21], [8.222, 0.576, 21.933], [10.131, 1.902, 20.078], [8.184, 1.222, 18.744], [6.473, 8.313, 23.694], [4.723, 3.102, 21.722], [8.225, 8.357, 21.74], [8.161, 6.531, 18.015], [6.325, 1.95, 20.116], [6.469, 5.502, 23.74], [6.468, 0.256, 23.746], [6.506, 7.099, 20.208], [9.986, 7.058, 20.089], [3.054, 0.657, 18.148], [4.934, 8.275, 19.605], [8.196, 7.981, 19.517], [2.971, 7.453, 19.852], [4.722, 0.575, 21.925], [10.153, 0.698, 18.433], [3.016, 5.979, 18.102], [4.721, 9.609, 23.322], [1.221, 0.576, 21.926], [1.221, 4.356, 23.313], [8.152, 3.088, 19.542], [4.724, 8.355, 21.739], [6.168, 0.633, 18.408], [8.22, 4.355, 23.311], [6.739, 9.248, 18.916], [2.971, 0.259, 23.743], [4.642, 2.036, 18.212], [4.508, 4.468, 17.565], [2.92, 2.029, 20.067], [2.973, 6.945, 22.22], [9.968, 3.063, 23.686], [9.834, 4.293, 19.302], [2.186, 9.941, 16.781], [4.646, 3.38, 19.613], [1.314, 3.316, 19.56], [9.974, 8.315, 23.696], [1.055, 8.374, 19.591], [5.172, 2.839, 14.544], [1.738, 8.244, 14.73], [8.222, 5.83, 21.927], [9.971, 1.694, 22.214], [3.114, 2.361, 16.008], [9.973, 6.946, 22.221], [2.973, 5.504, 23.74], [1.156, 7.102, 18.016], [9.666, 9.252, 18.807], [7.428, 5.63, 13.309], [3.003, 6.126, 16.105], [2.973, 3.064, 23.678], [1.217, 3.103, 21.728], [9.973, 0.258, 23.747], [2.972, 1.692, 22.209], [8.221, 3.103, 21.725], [6.062, 5.365, 15.688], [9.971, 5.504, 23.74], [1.223, 5.828, 21.926], [1.117, 0.355, 14.725], [1.222, 8.354, 21.739], [10.18, 5.737, 17.856], [1.222, 9.61, 23.321], [6.472, 6.946, 22.219], [6.47, 3.061, 23.68], [4.069, 4.244, 15.418], [6.491, 4.42, 19.433], [1.404, 4.524, 17.842], [4.723, 5.828, 21.922], [2.972, 8.316, 23.693], [5.313, 9.12, 13.305], [1.017, 2.927, 15.764], [8.08, 2.822, 14.794], [1.387, 6.307, 14.749], [6.413, 5.436, 17.658], [10.411, 5.53, 15.914], [3.833, 8.81, 12.08], [5.505, 6.576, 11.341], [3.004, 4.622, 19.758], [4.337, 10.129, 19.36], [1.297, 1.95, 18.01], [7.65, 1.65, 13.126], [8.608, 4.809, 11.612], [3.691, 10.09, 14.516], [9.563, 1.752, 16.697], [4.772, -0.043, 16.966], [4.946, 6.901, 18.115], [7.872, 3.683, 17.408], [1.459, 10.241, 19.249], [4.926, 1.1, 15.367], [4.712, 4.682, 11.602], [0.676, 8.896, 11.758], [2.189, 4.423, 14.536], [4.793, 5.222, 13.588]]}, "run_times": ["melt and quench of 2 cells with the learned potential PET-MAD, 64 runs (168 atoms): 2,030 to 7,468 s each on 4 vCPUs (AMD EPYC, Intel Xeon).", "r²SCAN relaxation, 128 runs (168 atoms): 374 to 7,427 s each on 16 vCPUs (AMD EPYC, Intel Xeon).", "HSE06 single point, 3 runs (168 atoms): 549 to 1,929 s each on 16 vCPUs (AMD EPYC, Intel Xeon)."]}